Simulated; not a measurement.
{"formula": "Sc3AsN", "space_group": "Cmcm", "property": "optical response and colour of a metal", "method": {"name": "r²SCAN", "program": "dft", "known_error": "In our tests on 21 metals, its reflectance near 633 nm missed the measured one by 4 percentage points in the median, but by 19 to 28 in copper, TiN and AuAl₂, and in an earlier test by 38 in VN."}, "notes": ["The spectrum is that of independent particles, without local fields or spin–orbit coupling. The free electrons' damping isn't calculated, but taken as 0.1 eV. The transitions between bands are smeared by 0.1 eV, and their lifetimes, which would smooth peaks and dips, are left out.", "A reflectance is a flat surface's at normal incidence, and the colour is that of its mirror reflection in daylight. They and ε are means over polarisations. The film is free-standing and has that mean ε, and the sunlight is AM1.5G. The sphere is far smaller than the wavelength, and a value for a range is a mean over photon energy. The dip is the lowest clear local minimum from 390 to 750 nm, and its place is only rough.", "The lowest plasmon is taken as the first energy at which ε₁ rises through zero with an ε₂ under 2, or under 5 if that zero is sharp. The strongest peak of energy loss can lie far higher. Over 8 eV ε₁ often grazes zero, so the plasmon can be many eV wide, and another zero could have counted. Its energy hasn't been tested against measurement."], "structure": {"cell": {"a": 3.511, "b": 11.085, "c": 8.454}, "sites": [["Sc", "4c", 0, 0.0557, 0.25], ["Sc", "8f", 0, 0.3744, 0.0506], ["As", "4c", 0, 0.7482, 0.25], ["N", "4a", 0, 0, 0]], "relaxed_in": "r²SCAN", "starting_structure": "a calculated one, made by putting other elements into a structure from the Materials Project or the Crystallography Open Database and relaxing it with the learned potential PET-OMat"}, "values": {"unscreened_plasma_energy_of_free_electrons_eV": 2.47, "least_unscreened_plasma_energy_over_polarisations_eV": 1.96, "polarisation_of_plasmon_and_onset": "along a", "lowest_plasmon_eV": 16.28, "interband_onset_eV": null, "reflectance_percent": {"450 nm": 32, "550 nm": 29, "633 nm": 37, "650 nm": 38}, "permittivity_at_633_nm": {"ε1": 3.5, "ε2": 9.5}, "dip_in_reflectance": {"wavelength_nm": 540, "reflectance_percent": 29}, "interband_ε2": {"0.5 eV": 23, "0.75 eV": 20, "1 eV": 12, "1.25 eV": 13, "1.5 eV": 11, "2 eV": 9.0, "3 eV": 10, "5 eV": 8.8}, "colour_CIELAB": {"L*": 63, "a*": 8, "b*": -1, "C*": 8}, "sunlight_absorbed_by_an_opaque_piece_percent": 61, "daylight_through_a_10_nm_film_percent": 51, "width_of_hyperbolic_range_eV": 0.0, "absorption_of_a_small_sphere_in_water_um2_per_um3": {"400 to 700 nm": 13, "700 to 1350 nm": 8.4}, "mean_interband_ε2_from_800_to_2500_nm": 15}, "ground_state": {"method": "r²SCAN", "program": "dft", "energy_above_hull_meV_per_atom": 42, "magnetic_order": "none"}, "notes_on_the_results": {"notes": ["The free electrons' plasma energy is 2.47 eV (3.1 along a, 2.2 along b and 2.0 along c). The plasmon is given for light polarised along a, where the crystal conducts best. That polarisation's ε₁ first rises through zero at 0.97 eV, but with an ε₂ of 9.1 that is too damped to count as a plasmon. The lowest zero that is sharp, or has little loss, is the plasmon at 16.28 eV.", "Up to 8 eV, the mean ε₂ of the transitions between bands has a local peak of 11 at 3.2 eV. For light polarised along a, the ε₂ of the transitions between bands is already over 1 at 0.3 eV, the lowest energy that is looked at, so no onset is given. A clear window, in which it stays under 1 just above the plasmon, is looked for only where the plasmon lies under 5 eV.", "At 633 nm, by axis, ε is 2.0 + 10i along a, 1.5 + 12i along b and 7.0 + 6.9i along c. Depending on the polarisation, it reflects 39% along a, 42% along b and 30% along c, a contrast of 12 points.", "Between 0.5 and 5 eV, a small sphere of it in water absorbs with its most prominent peak at 2.16 eV, where its cross-section for each volume is 16 μm² per μm³ and ε is 0.98 + 7.7i for the polarisation that absorbs most. By 5 eV that cross-section has risen further, to 44. The sphere's plasmon needs ε₁ near −3.5 and a small ε₂.", "From 5.91 eV to 6.19 eV, ε₁ is negative for one polarisation and positive for another, and that is the widest of several such stretches. But to count as hyperbolic it has to be larger in size than ε₂ in both, and no such range is 0.05 eV wide. Within that stretch it comes nearest at 6.07 eV, where ε is 0.94 + 8.8i along a, −0.80 + 8.1i along b and 0.51 + 8.3i along c."]}, "run_times": {"this_property": ["r²SCAN single point with independent-particle optics (10 atoms, 384 k-points, 136 bands, k·p interpolation between the k-points): 91 s on 4 vCPUs (AMD EPYC)."]}}